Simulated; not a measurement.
{"formula": "K2CaH4", "space_group": "I4/mmm", "property": "effective masses", "method": {"name": "r²SCAN without spin–orbit coupling or phonons, as the bare bands' conductivity masses, averaged over each edge's carriers at 300 K", "program": "The DFT code and BoltzTraP2 26.3.1", "known_error": "We have no test on bands as narrow as its holes', whose masses depend strongly on the functional, and whose real carriers often hop as small polarons, while in our tests the electrons' masses of 12 semiconductors were 8% off HSE06's."}, "notes": ["A carrier's mass is the harmonic mean over directions.", "The distance to the next band is the least at one k-point, among the states within 0.1 eV of the edge.", "Coordinates of k are in the reciprocal axes of the conventional cell.", "The remaining notes are on the crystal's structure and ground state.", "The gap in r²SCAN is typically 20 to 30% too narrow, by our tests."], "structure": {"cell": {"a": 4.4, "c": 14.154}, "sites": [["K", "4e", 0, 0, 0.3515], ["Ca", "2a", 0, 0, 0], ["H", "4c", 0, 0.5, 0], ["H", "4e", 0, 0, 0.1616]], "relaxed_in": "r²SCAN", "starting_structure": "a calculated one, made by putting other elements into a structure from the Materials Project or the Crystallography Open Database and relaxing it with the learned potential PET-OMat"}, "values": {"electron_mass_mₑ": 0.99, "electron_masses_by_direction_mₑ": {"in the ab plane": 0.68, "along c": 17}, "electron_density_of_states_mass_mₑ": 2.6, "effective_density_of_conduction_states_at_300_K_per_cm3": 1e+20, "conduction_bottom_at": "zone-boundary point k = (0.5, 0.5, 0)", "distance_to_the_next_conduction_band_eV": 0.76, "hole_mass_mₑ": 3.7, "hole_masses_by_direction_mₑ": {"in the ab plane": 5.0, "along c": 2.5}, "hole_density_of_states_mass_mₑ": 13, "effective_density_of_valence_states_at_300_K_per_cm3": 1.1e+21, "valence_top_at": "near k = (0.3, 0.3, 0)", "distance_to_the_next_valence_band_eV": 0.11}, "ground_state": {"method": "r²SCAN", "program": "dft", "energy_above_hull_meV_per_atom": 28, "magnetic_order": "none"}, "run_times": {"this_property": ["r²SCAN single point with band energies, 3 runs (7 atoms, 75 k-points): from 4 s (bands at 1 k-point) to 13 s (bands at 221 k-points) on 4 vCPUs (Intel Xeon), summing to 26 s.", "r²SCAN single point with band energies, 3 runs (7 atoms, 75 k-points): from 6 s (bands at 320 k-points) to 7 s (bands at 256 k-points) on 16 vCPUs (Intel Xeon), summing to 19 s.", "BoltzTraP2, band interpolation and Boltzmann transport (7 atoms, 4 bands, 485 irreducible k-points): 7 s on 4 vCPUs (AMD EPYC).", "Together these used 7.3 vCPU-minutes."]}}